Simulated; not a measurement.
{"formula": "YAuGeTe3", "space_group": "P2_1/m", "property": "band gap under pressure", "method": {"name": "r²SCAN+rVV10, from cells of slightly less and more volume with the shape and atoms relaxed, at 0 K", "program": "dft", "known_error": "In our tests of r²SCAN on nine mostly stiff crystals without moments, the gap's dE/d ln V was on average 1.0 eV from the measured one and its dE/dP 7 meV per GPa, though a soft crystal's error per GPa can be many times that."}, "notes": ["The slopes leave out spin–orbit coupling, which can change them.", "The remaining notes are on the crystal's structure and ground state.", "Without spin–orbit coupling, a narrow gap in r²SCAN+rVV10 of a compound of Sb, Te, Hg or Tl can be too wide as well as too narrow.", "With spin–orbit coupling a gap in r²SCAN+rVV10 is usually too narrow, so it needn't be nearer the real one than the gap without."], "caution": "Some of these results are doubtful; see the notes after them.", "structure": {"cell": {"a": 8.353, "b": 4.267, "c": 10.179, "beta": 105.97}, "sites": [["Y", "2e", 0.231, 0.25, 0.178], ["Au", "2e", 0.628, 0.25, 0.5966], ["Ge", "2e", 0.8696, 0.25, 0.3054], ["Te", "2e", 0.0648, 0.25, 0.864], ["Te", "2e", 0.1976, 0.25, 0.4802], ["Te", "2e", 0.5215, 0.25, 0.8255]], "relaxed_in": "r²SCAN+rVV10", "starting_structure": "a calculated one from the Open Quantum Materials Database"}, "values": {"gap_slope_with_pressure_meV_per_GPa": -157, "gap_slope_with_log_volume_eV": 4.35, "least_direct_gap_slope_with_log_volume_eV": 3.9, "hydrostatic_bulk_modulus_GPa": 27.7}, "ground_state": {"method": "r²SCAN+rVV10", "program": "dft", "energy_above_hull_meV_per_atom": 113, "band_gap_eV": 0.55, "band_gap_with_spin_orbit_eV": 0.43, "magnetic_order": "none"}, "notes_on_the_results": {"notes": ["With 2% less and more volume (steps of 0.02 in ln V), and the shape and atoms relaxed, the pressure changes by +0.61 and −0.50 GPa, which is a bulk modulus of 27.7 GPa. Each 1% of volume changes a by 0.47%, b by 0.25% and c by 0.28%, and the angles too.", "The r²SCAN+rVV10 gap changes by −90 meV when squeezed and by +84 meV when stretched, so dE/d ln V is 4.35 eV and dE/dP is −156.8 meV per GPa.", "The least direct gap changes by −75 meV when squeezed and by +81 meV when stretched, so its dE/d ln V is 3.90 eV and its dE/dP is −140.6 meV per GPa.", "In this method a strain lowers the structure's energy, so it is mechanically unstable, and these results are for it with its symmetry kept."]}, "run_times": {"this_property": ["r²SCAN+rVV10 relaxation in a fixed cell, 9 runs (12 atoms, 120 k-points): from 23 s to 1.9 min (both of those: 6 steps) on 16 vCPUs, summing to 7.5 min.", "r²SCAN+rVV10 single point with band energies, 3 runs (12 atoms, 60 k-points, bands at 60 k-points): 9 to 24 s each on 16 vCPUs, summing to 53 s.", "Together these used 2.2 vCPU-hours."]}}